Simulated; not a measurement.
{"formula": "ZnMnP2O7", "space_group": "P-1", "property": "magnetic ordering temperature, exchange couplings and magnons", "method": {"name": "r²SCAN+U (U = 1.7 eV on Mn) fit to collinear orders' energies, with a classical Monte Carlo", "program": "The DFT code and UppASD 6.0.2", "known_error": "On oxides and fluorides with a U it was mostly too low, and came within a quarter of the measured ordering temperature for 7 of 9 in our first test but only 1 of 11 in a second, where it gave 0.1 to 2 times the measured one, and it was far too high for a ferromagnetic iodide."}, "notes": ["The couplings are from the energies of collinear orders, with the relaxed crystal held. 22 runs were made, in cells of up to 44 atoms. The k-meshes have 18 to 48 points.", "The magnons are from linear spin-wave theory without anisotropy.", "The Curie–Weiss temperature is much rougher than an ordering temperature, and can have the wrong sign where couplings compete.", "A coupling's neighbours are the number of such pairs that an atom of its first site has, on average.", "With the same couplings, quantum spins S would have mean-field and Curie–Weiss temperatures (S + 1)/S times as large as these classical ones.", "With a U the couplings and magnons may still be too strong. Classical spins order too low, which can hide that in the temperature.", "The remaining notes are on the crystal's structure and ground state.", "In our tests on oxides of divalent Mn or Ni, the gap in r²SCAN with a U was mostly too narrow, by up to 1.8 eV.", "r²SCAN+U can choose the wrong magnetic order, or give one to a crystal that really has none."], "caution": "The crystal's structure or ground state is in some doubt; see the notes after the results.", "values": {"neel_temperature_K": 3.9, "mean_field_temperature_K": 7.1, "curie_weiss_temperature_K": -9.3, "model_keeps_the_order": true, "magnon_bandwidth_meV": 0.79, "fastest_magnon_speed_km_per_s": 0.47, "slowest_magnon_speed_km_per_s": 0.11, "mean_spins_with_what_they_induce_μB": {"Mn": 5.0}, "chief_couplings": [{"pair": "Mn–Mn", "distance_Å": 3.42, "neighbours": 1, "spins": "opposed", "J_meV": -0.75}, {"pair": "Mn–Mn", "distance_Å": 5.29, "neighbours": 1, "spins": "parallel", "J_meV": -0.15}, {"pair": "Mn–Mn", "distance_Å": 5.44, "neighbours": 1, "spins": "parallel", "J_meV": -0.01}, {"pair": "Mn–Mn", "distance_Å": 5.47, "neighbours": 1, "spins": "parallel", "J_meV": -0.09}, {"pair": "Mn–Mn", "distance_Å": 5.87, "neighbours": 1, "spins": "opposed", "J_meV": -0.04}, {"pair": "Mn–Mn", "distance_Å": 6.24, "neighbours": 2, "spins": "opposed", "J_meV": -0.27}, {"pair": "Mn–Mn", "distance_Å": 6.32, "neighbours": 1, "spins": "opposed", "J_meV": -0.08}, {"pair": "Mn–Mn", "distance_Å": 6.7, "neighbours": 2, "spins": "opposed", "J_meV": -0.32}, {"pair": "Mn–Mn", "distance_Å": 6.77, "neighbours": 1, "spins": "parallel", "J_meV": -0.02}, {"pair": "Mn–Mn", "distance_Å": 7.01, "neighbours": 2, "spins": "parallel", "J_meV": -0.01}, {"pair": "Mn–Mn", "distance_Å": 7.03, "neighbours": 2, "spins": "opposed", "J_meV": -0.03}]}, "structure": {"cell": {"a": 6.242, "b": 6.696, "c": 7.006, "alpha": 77.03, "beta": 63.78, "gamma": 79.82}, "sites": [["Zn", "2i", 0.1932, 0.1684, 0.3812], ["Mn", "2i", 0.3991, 0.3068, 0.7152], ["P", "2i", 0.1424, 0.6323, 0.1952], ["P", "2i", 0.2645, 0.823, 0.7425], ["O", "2i", 0.0897, 0.7547, 0.9886], ["O", "2i", 0.095, 0.931, 0.6392], ["O", "2i", 0.1103, 0.3431, 0.6235], ["O", "2i", 0.2217, 0.4118, 0.1556], ["O", "2i", 0.3176, 0.7469, 0.2109], ["O", "2i", 0.4012, 0.6335, 0.6451], ["O", "2i", 0.4414, 0.9636, 0.7292]], "relaxed_in": "r²SCAN+U (U = 1.7 eV on Mn)", "starting_structure": "a calculated one from the Materials Project"}, "ground_state": {"method": "r²SCAN+U", "program": "dft", "energy_above_hull_meV_per_atom": 30, "magnetic_order": "antiferromagnetic"}, "notes_on_the_results": {"notes": ["They are fitted to E = −Σ J e·e over pairs of unit vectors, so a positive J favours parallel spins. There are 11 couplings, out to 7.0 Å, which take in those of longer bonds. The fit misses the energies by 0.00 meV per spin, where those energies span 2.1 meV per spin.", "All of one atom's couplings add up to: Mn +1.82 meV. In such a sum each counts as positive where it favours this order. In the model, parallel spins lie 2.1 meV per spin above this order, with the structure held.", "In the model this order is stable against every small turn, so no spiral, canting or other order lies lower.", "The remaining notes are on the crystal's structure and ground state.", "The crystal lies 30 meV per atom above another structure of this formula, one from the Materials Project in space group P2_1/c."]}, "run_times": {"this_property": ["r²SCAN+U single point, 22 runs (spin-polarised): from 8 s (22 atoms, 48 k-points) to 44 s (44 atoms, 18 k-points) on 16 vCPUs, summing to 6.3 min.", "UppASD, classical Heisenberg Monte Carlo temperature scan with the model's ground state and spin waves (4 spins and 30 couplings per cell, supercells of some thousands of spins): 14 s on 16 vCPUs (Intel Xeon).", "Together these used 1.8 vCPU-hours."]}}